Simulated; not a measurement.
{"formula": "SrNb2O3(PO4)2", "space_group": "R-3m", "property": "surface energy and band edges", "of": {"face": "(1 0 -1 4)", "terminations": ["half a plane of SrO, with O at 0.11 Å beneath it as cut", "half a plane of SrO, with O at 0.11 Å beneath it as cut"]}, "method": {"name": "r²SCAN on a slab", "program": "dft"}, "notes": ["The cut leaves half of one plane on each side, and a face that ends in a whole plane can have very different values.", "The cut breaks 10.3 Sr–O (2.73 to 3.05 Å) and 5.1 Nb–O (1.88 to 2.06 Å) bonds per nm², for the two new faces together.", "The slab's two sides end in the same planes, but their atoms may lie differently, so its energy and stress are their means, and any pair of numbers has one for each.", "The slab is bare and stoichiometric. A learned potential (PET-OMat) chose its cut and starting positions, from which r²SCAN relaxed it, with its middle held.", "The remaining notes are on the crystal's structure and ground state.", "The gap in r²SCAN is typically 20 to 30% too narrow, by our tests."], "caution": "Some of these results are doubtful; see the notes after them.", "structure": {"cell": {"a": 5.273, "c": 27.755}, "sites": [["Sr", "3a", 0, 0, 0], ["Nb", "6c", 0, 0, 0.127], ["P", "6c", 0, 0, 0.3934], ["O", "6c", 0, 0, 0.3394], ["O", "9d", 0.5, 0, 0.5], ["O", "18h", 0.1591, 0.8409, 0.5868]], "relaxed_in": "r²SCAN", "starting_structure": "a calculated one, made by putting other elements into a structure from the Materials Project or the Crystallography Open Database and relaxing it with the learned potential PET-OMat", "slab": {"atoms": 160, "thickness_A": 19.1, "surface_cell": {"a": 10.55, "b": 11.08, "gamma": 90.0}}}, "values": {"mean_surface_energy_J_per_m2": null, "ionisation_energy_eV": null, "electron_affinity_eV": null}, "ground_state": {"method": "r²SCAN", "program": "dft", "energy_above_hull_meV_per_atom": 32, "magnetic_order": "none"}, "notes_on_the_results": {"notes": ["More than 3.5 Å below the face, neighbouring atoms move 0.6 Å against each other as the slab relaxes, so it may no longer be a piece of this crystal. So its figures are unreliable, and none is given as a value."], "on_the_method": {"known_error": "None applies, since it gives no value."}}, "run_times": {"this_property": ["The learned potential PET-OMat, first guess at the structure, which DFT may not use (16 atoms): 12 s on 4 vCPUs (Intel Xeon).", "The learned potential PET-OMat, screening and relaxations of candidate slabs, 4 runs (at most 128 atoms): from 6.8 min (1 face) to 20 min (13 faces) on 16 vCPUs (AMD EPYC), summing to 43 min.", "r²SCAN relaxation in a fixed cell, 6 runs (cell with vacuum): from 36 s (64 atoms, 8 k-points, 6 steps) to 9.3 min (160 atoms, 4 k-points, 15 steps) on 16 vCPUs (Intel Xeon), summing to 24 min.", "r²SCAN single point, 15 runs: from 18 s (64 atoms, 6 k-points, cell with vacuum) to 15 min (160 atoms, 36 k-points, cell with vacuum) on 16 vCPUs (Intel Xeon), summing to 42 min.", "r²SCAN single point, 5 runs: from 35 s (32 atoms, 28 k-points) to 98 s (32 atoms, 36 k-points) on 4 vCPUs (Intel Xeon), summing to 4.1 min.", "r²SCAN single point with band energies, 3 runs (cell with vacuum): from 1.7 min (96 atoms, 12 k-points, bands at 18 k-points) to 7.8 min (160 atoms, 4 k-points, bands at 14 k-points) on 16 vCPUs (Intel Xeon), summing to 15 min.", "r²SCAN single point with band energies, 2 runs (16 atoms, bands at 1 k-point): 18 s (49 k-points) and 18 s (32 k-points) on 4 vCPUs (Intel Xeon).", "HSE06 single point with band energies (16 atoms, 49 k-points, bands at 1 k-point): 19 s on 16 vCPUs (Intel Xeon).", "HSE06 single point (64 atoms, 6 k-points, cell with vacuum): 2.3 min on 16 vCPUs (Intel Xeon).", "Together these used 34 vCPU-hours.", "These runs were for 5 cuts of its faces together."]}}